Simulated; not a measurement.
{"formula": "Ca3SnO", "space_group": "Pm-3m", "property": "shifts of the vibrations at Γ with pressure", "method": {"name": "harmonic modes at Γ, from force constants by perturbation theory in r²SCAN, in cells with 1% less and more volume, with the shape and atoms relaxed", "program": "The DFT code, with our own scripts for the modes and their slopes", "known_error": "In our tests on 14 insulators without moments, half of 62 measured slopes, all under 10 cm⁻¹ per GPa, were met within 0.4, and nine in ten within 1.1."}, "notes": ["A Grüneisen parameter is −d ln ν/d ln V, and a slope is that times the frequency over the bulk modulus, both at zero pressure and 0 K.", "In our tests, two codes' Grüneisen parameters differed by up to 0.15 for lines above 170 cm⁻¹, and mostly by up to 0.4 for those from 90 to 150, and none under 90 was compared. For a line near 90 cm⁻¹ that pressure softens fast, they were −5.9 and −4.4.", "Polar modes are taken at their transverse frequencies.", "The values leave out spin–orbit coupling.", "The remaining notes are on the crystal's structure and ground state.", "With spin–orbit coupling a gap in r²SCAN is usually too narrow, so it needn't be nearer the real one than the gap without."], "caution": "The crystal's structure or ground state is in some doubt; see the notes after the results.", "structure": {"cell": {"a": 4.817}, "sites": [["Ca", "3c", 0, 0.5, 0.5], ["Sn", "1a", 0, 0, 0], ["O", "1b", 0.5, 0.5, 0.5]], "relaxed_in": "r²SCAN", "starting_structure": "a measured one from the Crystallography Open Database"}, "values": {"highest_mode_slope_cm-1_per_GPa": 9.3, "highest_mode_gruneisen_parameter": 1.9, "least_gruneisen_parameter_of_modes_from_50_cm-1": 0.8, "modes": [{"frequency_cm-1": 119, "symmetry": "T1u", "allowed_in": "infrared", "gruneisen_parameter": 1.4, "slope_cm-1_per_GPa": 2.8, "kinetic_energy_and_motion": "Sn 53%, Ca 45%"}, {"frequency_cm-1": 153, "symmetry": "T2u", "allowed_in": "neither Raman nor infrared", "gruneisen_parameter": 0.8, "slope_cm-1_per_GPa": 2.1, "kinetic_energy_and_motion": "Ca 100%"}, {"frequency_cm-1": 250, "symmetry": "T1u", "allowed_in": "infrared", "gruneisen_parameter": 1.67, "slope_cm-1_per_GPa": 6.9, "kinetic_energy_and_motion": "Ca 100%"}, {"frequency_cm-1": 298, "symmetry": "T1u", "allowed_in": "infrared", "gruneisen_parameter": 1.9, "slope_cm-1_per_GPa": 9.3, "kinetic_energy_and_motion": "O 91%; stretches Ca–O"}], "bulk_modulus_GPa": 60}, "ground_state": {"method": "r²SCAN", "program": "dft", "energy_above_hull_meV_per_atom": 0, "magnetic_order": "none"}, "notes_on_the_results": {"notes": ["A separate calculation of its harmonic spectrum, by frozen waves, found no imaginary mode at its own wavevectors.", "The remaining notes are on the crystal's structure and ground state.", "In r²SCAN, a gap as narrow as this crystal's is often half the real one, or less."]}, "run_times": {"this_property": ["r²SCAN relaxation in a fixed cell, 3 runs (5 atoms, 500 k-points, 1 step): 4 s each on 4 vCPUs (AMD EPYC), summing to 12 s.", "r²SCAN DFPT Γ-point phonons with their ground state, 3 runs (5 atoms, 500 k-points): 23 to 82 s each on 16 vCPUs (AMD EPYC), summing to 2.2 min.", "Together these used 36 vCPU-minutes."]}}